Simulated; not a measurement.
{"formula": "BaSO4", "space_group": "P2_1/c", "property": "effective masses", "method": {"name": "r²SCAN without spin–orbit coupling or phonons, as the bare bands' conductivity masses, averaged over each edge's carriers at 300 K", "program": "The DFT code and BoltzTraP2 26.3.1", "known_error": "We have no test on bands as narrow as its holes', whose masses depend strongly on the functional, and whose real carriers often hop as small polarons, while in our tests the electrons' masses of 12 semiconductors were 8% off HSE06's."}, "notes": ["A carrier's mass is the harmonic mean over directions.", "The distance to the next band is the least at one k-point, among the states within 0.1 eV of the edge.", "Coordinates of k are in the reciprocal axes of the conventional cell.", "The remaining notes are on the crystal's structure and ground state.", "The gap in r²SCAN is typically 20 to 30% too narrow, by our tests."], "values": {"electron_mass_mₑ": 0.5, "electron_masses_by_direction_mₑ": {"along b": 0.47, "at 16° from a": 0.52, "at 16° from the normal to the ab plane": 0.53}, "electron_density_of_states_mass_mₑ": 0.5, "effective_density_of_conduction_states_at_300_K_per_cm3": 8.8e+18, "conduction_bottom_at": "Γ", "distance_to_the_next_conduction_band_eV": 0.48, "hole_mass_mₑ": 11, "hole_masses_by_direction_mₑ": {"at 8° from the normal to the ab plane": 6.0, "along b": 16, "at 8° from a": 22}, "hole_density_of_states_mass_mₑ": 18, "effective_density_of_valence_states_at_300_K_per_cm3": 2e+21, "valence_top_at": "zone-boundary point k = (0.5, 0, 0)", "distance_to_the_next_valence_band_eV": 0.0}, "structure": {"cell": {"a": 6.929, "b": 7.49, "c": 8.909, "beta": 127.6}, "sites": [["Ba", "4e", 0.1837, 0.166, 0.2824], ["S", "4e", 0.2951, 0.6729, 0.1885], ["O", "4e", 0.1184, 0.6765, 0.6239], ["O", "4e", 0.2116, 0.5243, 0.2447], ["O", "4e", 0.2991, 0.6226, 0.0294], ["O", "4e", 0.4567, 0.229, 0.151]], "relaxed_in": "r²SCAN", "starting_structure": "a calculated one from the Alexandria database"}, "ground_state": {"method": "r²SCAN", "program": "dft", "energy_above_hull_meV_per_atom": 22, "magnetic_order": "none"}, "notes_on_the_results": {"notes": ["The remaining notes are on the crystal's structure and ground state.", "The crystal lies 22 meV per atom above another structure of this formula, a measured one (COD 8107510) in space group Pnma."]}, "run_times": {"this_property": ["r²SCAN single point with band energies, 5 runs (24 atoms, 36 k-points): from 11 s (bands at 50 k-points) to 40 s (bands at 320 k-points) on 16 vCPUs (AMD EPYC), summing to 2.1 min.", "r²SCAN single point with band energies, 2 runs (24 atoms, 36 k-points): 14 s (bands at 5 k-points) and 15 s (bands at 1 k-point) on 4 vCPUs (AMD EPYC).", "BoltzTraP2, band interpolation and Boltzmann transport (24 atoms, 13 bands, 548 irreducible k-points): 19 s on 4 vCPUs (AMD EPYC).", "Together these used 36 vCPU-minutes."]}}